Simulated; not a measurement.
{"formula": "Nb4CoNi", "space_group": "P4/mcc", "property": "optical response and colour of a metal", "method": {"name": "r²SCAN", "program": "dft", "known_error": "In our tests on 21 metals, its reflectance near 633 nm missed the measured one by 4 percentage points in the median, but by 19 to 28 in copper, TiN and AuAl₂, and in an earlier test by 38 in VN."}, "notes": ["The spectrum is that of independent particles, without local fields or spin–orbit coupling. The free electrons' damping isn't calculated, but taken as 0.1 eV. The transitions between bands are smeared by 0.1 eV, and their lifetimes, which would smooth peaks and dips, are left out.", "A reflectance is a flat surface's at normal incidence, and the colour is that of its mirror reflection in daylight. They and ε are means over polarisations. The film is free-standing and has that mean ε, and the sunlight is AM1.5G. The sphere is far smaller than the wavelength, and a value for a range is a mean over photon energy.", "The lowest plasmon is taken as the first energy at which ε₁ rises through zero with an ε₂ under 2, or under 5 if that zero is sharp. The strongest peak of energy loss can lie far higher. Over 8 eV ε₁ often grazes zero, so the plasmon can be many eV wide, and another zero could have counted. Its energy hasn't been tested against measurement."], "values": {"unscreened_plasma_energy_of_free_electrons_eV": 3.36, "polarisation_of_plasmon_and_onset": "none, as they are those of the mean ε", "lowest_plasmon_eV": 10.0, "interband_onset_eV": null, "reflectance_percent": {"450 nm": 58, "550 nm": 60, "633 nm": 63, "650 nm": 64}, "permittivity_at_633_nm": {"ε1": -5.1, "ε2": 31}, "interband_ε2": {"0.5 eV": 109, "0.75 eV": 78, "1 eV": 62, "1.25 eV": 49, "1.5 eV": 40, "2 eV": 30, "3 eV": 20, "5 eV": 12}, "plasmonic_quality_−ε1/ε2_at_633_nm": 0.16, "colour_CIELAB": {"L*": 82, "a*": 2, "b*": 2, "C*": 3}, "sunlight_absorbed_by_an_opaque_piece_percent": 35, "daylight_through_a_10_nm_film_percent": 16, "width_of_hyperbolic_range_eV": 0.0, "absorption_of_a_small_sphere_in_water_um2_per_um3": {"400 to 700 nm": 11, "700 to 1350 nm": 3.3}, "mean_interband_ε2_from_800_to_2500_nm": 63}, "structure": {"cell": {"a": 6.145, "c": 4.926}, "sites": [["Nb", "8m", 0.1564, 0.3379, 0], ["Co", "2a", 0, 0, 0.25], ["Ni", "2c", 0.5, 0.5, 0.25]], "relaxed_in": "r²SCAN", "starting_structure": "a calculated one from the Alexandria database"}, "ground_state": {"method": "r²SCAN", "program": "dft", "energy_above_hull_meV_per_atom": 0, "magnetic_order": "none"}, "notes_on_the_results": {"notes": ["The free electrons' plasma energy is 3.36 eV (3.3 across c and 3.4 along c). With the transitions between bands, the lowest plasmon lies at 10.00 eV, where the mean ε₁ rises through zero and ε₂, with the free electrons' part, is 1.8.", "The mean ε₂ of the transitions between bands is already over 1 at 0.3 eV, the lowest energy that is looked at, so no onset is given. A clear window, in which it stays under 1 just above the plasmon, is looked for only where the plasmon lies under 5 eV.", "At 633 nm, depending on the polarisation, it reflects 63% across c and 65% along c, a contrast of 2 points.", "The absorption of a small sphere of it in water has no strong, clear peak between 0.5 and 5 eV, but rises to 43 μm² per μm³ by 5 eV. The sphere's plasmon needs ε₁ near −3.5 and a small ε₂.", "From 3.67 eV to 3.90 eV, ε₁ is negative for one polarisation and positive for another, and that is the widest of several such stretches. But to count as hyperbolic it has to be larger in size than ε₂ in both, and no such range is 0.05 eV wide. Within that stretch it comes nearest at 3.80 eV, where ε is −1.9 + 15i across c and 1.5 + 18i along c."]}, "run_times": {"this_property": ["r²SCAN single point with independent-particle optics (12 atoms, 300 k-points, 150-point k-mesh for the optics, 206 bands, k·p interpolation between the k-points): 89 s on 4 vCPUs (Intel Xeon)."]}}